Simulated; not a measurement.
{"formula": "C6H16FeN2O6P2", "space_group": "P-1", "property": "spin–orbit splittings at the band edges", "method": {"name": "r²SCAN with spin–orbit coupling", "program": "dft", "known_error": "In our tests on 11 semiconductors with no atom heavier than tellurium, r²SCAN's split-off energies were typically 5% under the measured ones (in Carrier and Wei, arXiv:cond-mat/0403409), while its gaps are usually too narrow, and its spin splittings have had only one test against measurement (Sakano et al., arXiv:1205.3005)."}, "notes": ["The bands, and so the gap, were made self-consistent with spin–orbit coupling, with no atom moved.", "The crystal has an inversion, which with time reversal keeps every level twofold, so no band's spins are split.", "Coordinates of k are in the reciprocal axes of the conventional cell.", "The remaining notes are on the crystal's structure and ground state.", "In a crystal of molecules, the gap in r²SCAN+rVV10 was typically 35 to 45% narrower than by G₀W₀ in our tests."], "structure": {"cell": {"a": 7.412, "b": 8.525, "c": 10.835, "alpha": 96.17, "beta": 104.46, "gamma": 110.45}, "sites": [["N", "2i", 0.1447, 0.3732, 0.0236], ["N", "2i", 0.265, 0.117, 0.9094], ["H", "2i", 0.0044, 0.6111, 0.4659], ["H", "2i", 0.0788, 0.9102, 0.4478], ["H", "2i", 0.116, 0.5761, 0.3453], ["H", "2i", 0.1186, 0.7512, 0.7026], ["H", "2i", 0.1662, 0.2097, 0.4314], ["H", "2i", 0.2193, 0.6745, 0.8844], ["H", "2i", 0.1771, 0.166, 0.1732], ["H", "2i", 0.3066, 0.8817, 0.4552], ["H", "2i", 0.3087, 0.7324, 0.174], ["H", "2i", 0.3733, 0.1786, 0.6294], ["H", "2i", 0.3858, 0.5116, 0.5999], ["H", "2i", 0.3654, 0.1919, 0.3218], ["H", "2i", 0.36, 0.9197, 0.1109], ["H", "2i", 0.4542, 0.7068, 0.8583], ["H", "2i", 0.3934, 0.9365, 0.7071], ["H", "2i", 0.542, 0.4627, 0.7303], ["Fe", "2i", 0.167, 0.2607, 0.9015], ["C", "2i", 0.031, 0.6468, 0.3764], ["C", "2i", 0.1479, 0.8401, 0.3976], ["C", "2i", 0.2031, 0.1306, 0.2682], ["C", "2i", 0.2903, 0.6528, 0.811], ["C", "2i", 0.3446, 0.8699, 0.1981], ["C", "2i", 0.3886, 0.4191, 0.6625], ["P", "2i", 0.1261, 0.8948, 0.2364], ["P", "2i", 0.2107, 0.4191, 0.7565], ["O", "2i", 0.0903, 0.186, 0.3382], ["O", "2i", 0.1219, 0.4431, 0.1161], ["O", "2i", 0.2432, 0.733, 0.7053], ["O", "2i", 0.3313, 0.2578, 0.5798], ["O", "2i", 0.3081, -0.0033, 0.919], ["O", "2i", 0.474, 0.0504, 0.6953]], "relaxed_in": "r²SCAN+rVV10", "starting_structure": "a measured one from the Crystallography Open Database"}, "values": {"r²SCAN_gap_without_the_coupling_eV": 2.43, "r²SCAN_gap_with_the_coupling_eV": 2.43, "valence_top_at": "near k = (0.42, −0.17, 0.08)", "conduction_bottom_at": "near k = (0.33, −0.17, 0.33)", "valence_spin_splitting_meV": 0, "valence_spin_splitting_coefficient_α_eV_Å": 0, "conduction_spin_splitting_meV": 0, "conduction_spin_splitting_coefficient_α_eV_Å": 0}, "ground_state": {"method": "r²SCAN+rVV10", "program": "dft", "energy_above_hull_meV_per_atom": 426, "magnetic_order": "none"}, "notes_on_the_results": {"notes": ["Without the coupling, neither edge is a threefold level that lies clear of the other bands, so no split-off energy is given.", "The remaining notes are on the crystal's structure and ground state.", "Its volume ends 7% smaller than in the measured structure from which it began. The calculation leaves out thermal and zero-point expansion."]}, "run_times": {"this_property": ["r²SCAN single point, 2 runs (66 atoms): 12 s (18 k-points) and 31 s (75 k-points) on 16 vCPUs (Intel Xeon).", "r²SCAN single point with band energies, 2 runs (66 atoms, 18 k-points): 64 s (bands at 86 k-points) and 73 s (bands at 76 k-points) on 16 vCPUs (Intel Xeon).", "r²SCAN+SOC single point with band energies (66 atoms, 18 k-points, with a search for the band edges over many further k-points): 21 s on 16 vCPUs (AMD EPYC).", "Together these used 54 vCPU-minutes."]}}